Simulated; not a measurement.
{"formula": "Na2Pb3Te4", "space_group": "C2/m", "property": "relaxed structure and formation energy", "method": {"name": "r²SCAN+rVV10", "program": "dft"}, "notes": ["A learned potential took the relaxation's first steps, and DFT finished it. No distortion of lower symmetry was looked for, except any that an order of spins or orbitals brings, so the crystal may be unstable against one.", "The values with spin–orbit coupling rest on a further run, with no atom moved. All the others leave it out. In our tests on four compounds of Pb, formation energies lay 0.12 eV per atom below measured enthalpies on average without the coupling, and 0.03 below with it.", "The hull is built from a list of measured and predicted phases of these elements, in the same method. Most of those were relaxed by a learned potential and then loosely by DFT, which in a few left the potential's cell as it was.", "Without spin–orbit coupling, which lowers free atoms of Tl, Pb, Bi and Po, the cohesive energy is too high.", "A label such as Pb1 counts that element's sites, in the structure's order.", "The formation energy is relative to bcc Na, fcc Pb and trigonal Te.", "Our list of phases has no other structure of this formula, so none was compared.", "Without spin–orbit coupling, the gap in r²SCAN+rVV10 of a compound of Pb, Bi or Po can be far wider than the real one, as it is in PbTe and Bi₂Te₃.", "With spin–orbit coupling a gap in r²SCAN+rVV10 is usually too narrow, so it needn't be nearer the real one than the gap without."], "values": {"formation_energy_eV_per_atom": -0.613, "energy_above_hull_meV_per_atom": 81, "cohesive_energy_eV_per_atom": 3.01, "band_gap_eV": 1.38, "gap_is_direct": false, "least_direct_gap_eV": 1.52, "density_g_per_cm3": 5.81, "volume_Å3_per_atom": 37.42, "magnetic_order": "none", "formation_energy_with_spin_orbit_eV_per_atom": -0.552, "band_gap_with_spin_orbit_eV": 0.93, "least_direct_gap_with_spin_orbit_eV": 0.98, "dimensions_of_bonding": 3, "is_polar": false, "nearest_neighbours_Å": {"Pb–Te": 3.0, "Na–Te": 3.03}, "neighbours": {"Na": "4 Te (1 at 3.03, 1 at 3.06 and 2 at 3.10 Å) [NaTe₄, with angles of 97, 101, 106 and 139°]", "Pb1": "6 Te (2 at 3.27 and 4 at 3.28 Å) [PbTe₆ octahedron]", "Pb2": "5 Te (1 at 3.00, 2 at 3.18 and 2 at 3.37 Å) [PbTe₅ square pyramid]", "Te1": "3 Na (1 at 3.06 and 2 at 3.10 Å) and 3 Pb (2 at 3.18 and 1 at 3.27 Å)", "Te2": "5 Pb (1 at 3.00, 2 at 3.28 and 2 at 3.37 Å) and 1 Na at 3.03 Å"}, "shortest_distances_of_other_pairs_Å": {"Na–Na": 3.72}, "lowest_mixture_of_other_formulas": [{"formula": "PbTe", "space_group": "Fm-3m", "share_of_atoms": 0.667, "formation_energy_eV_per_atom": -0.489, "structure_is_from": "the Materials Project"}, {"formula": "Na2Te", "space_group": "Fm-3m", "share_of_atoms": 0.333, "formation_energy_eV_per_atom": -1.104, "structure_is_from": "the Materials Project"}], "energy_above_that_mixture_meV_per_atom": 81}, "structure": {"cell": {"a": 15.314, "b": 4.662, "c": 11.935, "beta": 127.78}, "sites": [["Na", "4i", 0.361, 0, 0.6325], ["Pb", "2a", 0, 0, 0], ["Pb", "4i", 0.1881, 0, 0.7998], ["Te", "4i", 0.2418, 0, 0.3123], ["Te", "4i", 0.4048, 0, 0.0924]], "relaxed_in": "r²SCAN+rVV10", "before_relaxation": {"source": "a calculated one from the Alexandria database", "space_group": "C2/m", "cell": {"a": 15.665, "b": 4.69, "c": 11.893, "beta": 125.95}, "sites": [["Na", "4i", 0.3631, 0, 0.6276], ["Pb", "2a", 0, 0, 0], ["Pb", "4i", 0.2015, 0, 0.8133], ["Te", "4i", 0.2326, 0, 0.3055], ["Te", "4i", 0.4092, 0, 0.1023]]}}, "notes_on_the_results": {"notes": ["Through its 4 Te, Na shares edges with 2 Na and 3 Pb, and corners with 2 Na (Na–Te–Na 97°) and 8 Pb. Through its 6 Te, Pb1 shares edges with 4 Na and 8 Pb, and corners with 2 Na and 4 Pb (Pb–Te–Pb 178°). Through its 5 Te, Pb2 shares edges with 1 Na and 7 Pb, and corners with 7 Na and 2 Pb (Pb–Te–Pb 178°).", "No moments survive from a start with parallel spins.", "The band gap is indirect, from the zone-boundary point k = (1, 0, 0) to the zone-boundary point k = (0, 0, 0.5). The least direct gap lies at a point near k = (0, 0.24, 0.5). Here k is in the reciprocal axes of the conventional cell."], "on_the_method": {"known_error": "On compounds with a large volume per atom in our tests, it missed measured formation enthalpies by 0.06 eV per atom and volumes by 1.7% on average. Its competing phases and elements may have used any of our builds. Put on one zero, their energies agreed within 0.13 meV per atom in nine of ten, but about one magnetic run in fifty ended in another state."}}, "run_times": {"relaxation_and_ground_state": ["The learned potential PET-MAD, first guess at the structure, which DFT may not use (9 atoms): 11 s on 4 vCPUs (AMD EPYC).", "r²SCAN+rVV10 single point, 2 runs (9 atoms): 11 s (24 k-points) and 16 s (30 k-points, spin-polarised) on 4 vCPUs (Intel Xeon).", "r²SCAN+rVV10 relaxation, 2 runs (9 atoms): 5 s (30 k-points, 8 steps) and 20 s (120 k-points, 4 steps) on 16 vCPUs.", "r²SCAN+rVV10 single point with band energies (9 atoms, 30 k-points, bands at 82 k-points): 5 s on 16 vCPUs (AMD EPYC).", "r²SCAN+rVV10 single point with band energies, 2 runs (9 atoms, 30 k-points): 16 s (bands at 21 k-points) and 16 s (bands at 17 k-points) on 4 vCPUs (Intel Xeon).", "r²SCAN+rVV10+SOC single point with band energies, 2 runs (9 atoms, 24 k-points): 6 s (with a search for the band edges over many further k-points) and 11 s (bands at 13 k-points) on 16 vCPUs.", "Together these used 17 vCPU-minutes."]}}